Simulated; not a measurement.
{"formula": "Cs4CeY3Se8", "space_group": "R-3m", "property": "orbital make-up of the electronic states", "method": {"name": "r²SCAN+rVV10, with Löwdin's projections of the states", "program": "our DFT code", "known_error": "In our tests on 61 crystals, our DFT code and VASP agreed within 0.05 eV on a centre and 1 point on a share nine times in ten, but another choice of orbitals often changes a share by 10 to 60% of itself, and typically moves a centre by 0.1 eV, or by 0.3 for an early metal's d and 0.7 for a metal's p."}, "notes": ["Our DFT code projects the states on free atoms' orbitals, made orthogonal by Löwdin's method, and our own script averages over energy, so counts and shares are approximate.", "A shell's centre is the mean energy of the middle 80% of its filled states, over all its element's atoms, and its marks are the means around their 10% and 90% points. Its count includes its share of the bonds, so a formally empty shell has one too.", "Energies are from the valence-band top, and states are counted down to −12 eV, or −17 for Cs 5p, Ce 5d, Y 4d and Se 4p. A shell may have gaps between its marks, so its centre is a mean and needn't be a level. Weight in a distant band can pull a mark far out, and the centre too.", "The shares of the highest filled and the lowest empty state are means over any states that are degenerate with them. Those within 0.3 eV can differ, since a flatter band nearby can outweigh that state.", "The rest of the states lies in shells that aren't named, such as most elements' outer s, or in no orbital, as between the atoms. Most metals' empty p shells aren't projected on, so their neighbours' counts and shares take in part of that weight.", "The empty d shell of Cs isn't projected on, so the other atoms' shares take in part of that weight.", "The d shells of Ce and Y are wide enough to take in part of the neighbours' states, so their weight in the filled states can be too high.", "These states are calculated without spin–orbit coupling, which would split Ce 4f, Cs 5p and Se 4p.", "The remaining notes are on the crystal's structure and ground state.", "r²SCAN leaves the 4f electron of trivalent Ce at the Fermi level, which can make an insulator a metal. A partly filled 4f shell has several states in r²SCAN, and a calculation can end in one that is up to 0.1 eV per atom above the lowest.", "Beside the open 4f shell of trivalent Ce, Eu or Yb, the gap in r²SCAN+rVV10 usually opens at the 4f levels, and was 4 to 8 times too narrow in our tests on five oxides.", "r²SCAN+rVV10 can choose the wrong magnetic order, or give one to a crystal that really has none."], "caution": "The crystal's structure or ground state is in some doubt; see the notes after the results.", "structure": {"cell": {"a": 8.527, "c": 24.95}, "sites": [["Cs", "3a", 0, 0, 0], ["Cs", "9e", 0.5, 0, 0], ["Ce", "3b", 0, 0, 0.5], ["Y", "9d", 0.5, 0, 0.5], ["Se", "6c", 0, 0, 0.2287], ["Se", "18h", 0.1625, 0.8375, 0.1038]], "relaxed_in": "r²SCAN+rVV10", "starting_structure": "a calculated one from the Alexandria database"}, "values": {"filled_shells": {"Cs 5p": {"electrons_per_atom": 6.0, "centre_eV": -9.67, "lower_mark_eV": -10.1, "upper_mark_eV": -9.4}, "Ce 5d": {"electrons_per_atom": 1.7, "centre_eV": null, "lower_mark_eV": null, "upper_mark_eV": -2.5}, "Ce 4f": {"electrons_per_atom": 1.2, "centre_eV": -0.22, "lower_mark_eV": -2.1, "upper_mark_eV": 0.0}, "Y 4d": {"electrons_per_atom": 1.7, "centre_eV": null, "lower_mark_eV": null, "upper_mark_eV": -2.5}, "Se 4p": {"electrons_per_atom": 4.9, "centre_eV": -2.84, "lower_mark_eV": -3.9, "upper_mark_eV": -1.9}}, "shares_within_0.3_eV_of_the_valence_band_top_percent": {"Ce 4f": 99}, "shares_within_0.3_eV_of_the_conduction_band_bottom_percent": {"Y 4d": 35, "Ce 4f": 28, "Ce 5d": 12, "Se 4p": 4, "the rest": 21}, "shares_of_the_highest_filled_state_percent": {"Ce 4f": 100}, "shares_of_the_lowest_empty_state_percent": {"Y 4d": 47, "Ce 5d": 18, "Se 4p": 5, "the rest": 31}, "other_spins_edge_below_the_valence_band_top_eV": 1.48, "other_spins_edge_above_the_conduction_band_bottom_eV": 0.03, "top_and_bottom_have_opposite_spins": false}, "ground_state": {"method": "r²SCAN+rVV10", "program": "our DFT code", "energy_above_hull_meV_per_atom": 4, "magnetic_order": "ferromagnetic", "kind_of_order_is_decided_in_this_method": false}, "notes_on_the_results": {"notes": ["Part of Ce 5d lies far down, among the s bands, which pull its lower mark down to −12.3 eV, and can pull its centre too, which comes out at −4.01 eV, so neither is given as a value.", "Part of Y 4d lies far down, among the s bands, which pull its lower mark down to −11.8 eV, and can pull its centre too, which comes out at −3.86 eV, so neither is given as a value.", "The highest energy at which Cs 5p holds most of the states is −9.31 eV, and the next band begins 4.80 eV above that.", "The remaining notes are on the crystal's structure and ground state.", "The magnetic order is undecided, since the lowest states are too close to rank with confidence. The spins lie 8.5 Å or more apart and hardly couple, so they would be paramagnetic at all but the lowest temperatures."]}, "run_times": {"this_property": ["Our DFT code, r²SCAN+rVV10 single point with density of states (16 atoms, 4×4×4 k-mesh, 8×8×8 k-mesh for the density of states, spin-polarised): 2.3 min on 16 vCPUs (Intel Xeon)."]}}